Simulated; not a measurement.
{"formula": "Ca3AgP", "space_group": "Pnma", "property": "electric field gradients and quadrupole couplings", "method": {"name": "r²SCAN+rVV10", "program": "dft", "known_error": "In our tests on 74 crystals, 83 quadrupole couplings of various elements lay typically 10% from the measured ones, and within 25% four times in five, though small ones can be far off."}, "notes": ["The gradients are for atoms at rest. Vzz is the tensor's principal value of largest size. A coupling is the size of eQVzz/h, for the isotope's tabulated quadrupole moment Q (Stone, IAEA, INDC(NDS)-0833, 2021). A site's number counts its element's sites in the structure's order."], "caution": "Some of these results are doubtful; see the notes after them.", "structure": {"cell": {"a": 7.532, "b": 4.385, "c": 16.579}, "sites": [["Ca", "4c", 0.0131, 0.25, 0.0988], ["Ca", "4c", 0.171, 0.25, 0.7136], ["Ca", "4c", 0.368, 0.25, 0.9439], ["Ag", "4c", 0.1304, 0.25, 0.3008], ["P", "4c", 0.2636, 0.25, 0.5409]], "relaxed_in": "r²SCAN+rVV10", "starting_structure": "a calculated one from the Open Quantum Materials Database"}, "values": {"sites": {"Ca1": {"Vzz_1e21_V_per_m2": -1.43, "asymmetry": 0.32, "Vzz_axis": "at 53° to its shortest bond (to P)", "isotope": "43Ca", "quadrupole_coupling_size_MHz": 1.42, "highest_NQR_line_MHz": 0.3}, "Ca2": {"Vzz_1e21_V_per_m2": -1.59, "asymmetry": 0.28, "Vzz_axis": "along c (towards a neighbouring P)", "isotope": "43Ca", "quadrupole_coupling_size_MHz": 1.57, "highest_NQR_line_MHz": 0.333}, "Ca3": {"Vzz_1e21_V_per_m2": 1.84, "asymmetry": 0.06, "Vzz_axis": "at 84° to its shortest bond (to P)", "isotope": "43Ca", "quadrupole_coupling_size_MHz": 1.82, "highest_NQR_line_MHz": 0.39}, "Ag": {"Vzz_1e21_V_per_m2": 7.15, "asymmetry": 0.48}, "P": {"Vzz_1e21_V_per_m2": -1.18, "asymmetry": 0.73}}}, "ground_state": {"method": "r²SCAN+rVV10", "program": "dft", "energy_above_hull_meV_per_atom": 71, "magnetic_order": "none"}, "notes_on_the_results": {"notes": ["At Ag and P, a coarser mesh of k-points may change the gradient by up to a quarter, or by 0.04 × 10²¹ V/m² where it is small."]}, "run_times": {"this_property": ["r²SCAN+rVV10 single point with electric field gradients, 2 runs (20 atoms): 38 s (160 k-points) and 44 s (360 k-points) on 16 vCPUs (Intel Xeon)."]}}